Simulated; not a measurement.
{"material": "amorphous SiO₂/largely crystalline HfO₂ with an oxide layer of 75% Ti and 25% Ga", "family": "dipole layers between amorphous silica and largely crystalline hafnia", "design": {"dopant": "Ga", "codopant": "Ti", "share": 75}, "added_cations_1e14_per_cm2": {"Ga": 1.81, "Ti": 5.44}, "method": "Learned potentials made this structure. NEP89 quenched the two films, and PET-MAD relaxed them, and then, with every mass set to 25 u, melted the middle of the stack at 5000 K, held it at 3200 K for 4.5 ps, cooled it to 1400 K in 9 ps and then to 100 K, and relaxed it. r²SCAN at 500 eV (PAW, Γ point, dipole correction) then relaxed it for up to 12 steps, towards 0.12 eV/Å. Atoms tagged 0 stayed where the potentials put them, and those tagged 2 moved as one body. The undoped stacks' and crystalline oxides' values were calculated beforehand in the DFT code, with the same PAW files. A threshold shift is the vacuum step of a blank, which is the same stack with a layer of HfO₂, less this stack's.", "check_against_measurements": "This method missed its check: for six elements, differences between mean shifts were 0.32 V off, where 0.25 was allowed and predicting no change gives 0.44. That supports a large change's direction, and not its size. The other quantities are unchecked. No measured shift was compared for Ga. Measured with Ti alone, in other stacks: about +0.25 V for 1 nm of its oxide (Maeng et al., Applied Physics Letters 96, 082905, 2010).", "limits": "There is no silicon channel, gate metal or fixed charge, and the layer was put at the interface by hand. The potentials have no explicit long-range electrostatics. PET-MAD's energies favour large dipoles more than r²SCAN's do, so it probably exaggerates differences between layers. The slab's free faces can set its gap. The melt's height is fixed by an assumed volume for each oxide, which the added thickness mostly repeats.", "note": "This is one small glass. Its step scatters from glass to glass by 0.6 to 1.2 V, depending on the layer, so only the mean of many is a prediction. A state's shares are as the DFT code divides it among the atoms, and another division would give other shares.", "zero_of_the_shifts": "The blank only adds HfO₂ to HfO₂, which should shift nothing, yet its vacuum step lies 0.26 ± 0.05 V from that of the stack with no layer, for an unknown cause. So the zero of these shifts is unsure by about that much, and those from the blank were mostly more negative than the measured ones.", "threshold_shift_of_all_cells_V": {"mean": 0.003, "standard_error": 0.065, "cells": 126, "mean_from_the_stack_with_no_layer": 0.259}, "r2SCAN": {"vacuum_step_hafnia_less_silica_eV": -1.974, "slab_gap_eV": 3.157, "highest_filled_state_shares": {"Si": 0.03, "O": 0.95, "Hf": 0.0, "Ti": 0.01, "Ga": 0.01}, "lowest_empty_state_shares": {"Si": 0.0, "O": 0.19, "Hf": 0.02, "Ti": 0.79, "Ga": 0.0}, "threshold_shift_V": 0.434, "largest_force_left_eV_per_angstrom": 1.166, "dopants": {"Ga": {"effective_coordination_number": 4.97, "oxygen_bond_angstrom": 1.933, "share_of_its_oxygens_on_Si": 0.45, "share_of_its_oxygens_on_Hf": 0.82}, "Ti": {"effective_coordination_number": 4.21, "oxygen_bond_angstrom": 1.864, "share_of_its_oxygens_on_Si": 0.31, "share_of_its_oxygens_on_Hf": 0.69}}, "Si_O_Si_bridges": 41, "oxygens_on_one_Si": 14, "O_O_bonds": 0}, "structure_from_the_learned_potentials": {"cell_angstrom": [10.5, 10.5, 29.0], "elements": "Si O Si O O O O Si Si Si O Si Si O O O O O Si O O O Si Si O O Si O O Si Si O Si O O O O O Si O O Si O O O O O Si Si O O O O Si Si O O O O O O Si Si O O O O Si O Si O O O Hf Hf O Hf Hf O Hf Hf O O O O O O O O O Hf Hf Hf O O O O O O O Hf Hf Hf Hf O O O O Hf O O O Hf O O Hf O O O O O Hf O O O O O Hf O O O O Hf O Hf Hf Hf Hf O O O O O Hf O O O Ti O Ga O O O O Ti Ti O O O Ga Ti Ti O O Ti O O", "tags": "11111001000011011001110101010110000100111000010100101100000111001011101122211121121121111122211112121112121211111212221211212212111211111211122111111111111111111111111", "positions_angstrom": [[6.274, 6.992, 9.543], [8.891, 9.014, 11.792], [1.655, 3.597, 13.278], [2.193, 0.841, 10.088], [7.264, 0.396, 9.9], [4.228, 0.771, 6.037], [3.615, 0.023, 8.391], [10.402, 6.68, 10.153], [8.544, 1.323, 6.153], [1.654, 8.799, 6.657], [7.317, 7.693, 6.134], [6.32, 3.353, 6.189], [7.842, 5.895, 11.575], [7.029, 3.02, 10.274], [10.498, 6.438, 8.578], [6.429, 5.993, 10.832], [8.847, 6.607, 10.571], [3.289, 8.769, 6.488], [4.272, 9.977, 7.006], [6.63, 8.466, 10.059], [1.289, 2.201, 14.049], [5.375, 5.018, 13.911], [1.027, 1.058, 5.868], [5.777, 3.058, 9.233], [3.034, 5.487, 8.054], [4.537, 2.244, 9.89], [7.544, 6.204, 6.776], [0.492, 8.112, 10.618], [8.376, 9.32, 8.017], [3.754, 1.072, 10.672], [8.168, 2.969, 11.465], [3.107, 3.1, 7.163], [0.102, 6.146, 6.998], [7.594, 2.522, 5.604], [7.888, 10.376, 5.737], [4.88, 7.24, 12.868], [9.104, 5.886, 6.469], [1.35, 9.315, 8.199], [0.565, 3.792, 10.504], [9.613, 3.02, 10.634], [0.518, 5.383, 10.864], [2.081, 4.222, 7.698], [1.308, 1.248, 7.474], [0.946, 4.78, 6.691], [2.177, 1.953, 5.09], [1.449, 3.23, 11.724], [8.712, 1.345, 7.797], [6.278, 9.89, 10.744], [7.343, 9.203, 6.737], [6.665, 4.953, 6.196], [5.88, 9.864, 18.065], [1.139, 9.95, 5.61], [4.739, 10.288, 10.608], [4.018, 5.578, 9.359], [8.544, 0.18, 8.921], [5.803, 9.532, 7.129], [6.145, 2.661, 7.667], [0.892, 7.412, 6.348], [7.179, 6.339, 8.355], [3.052, 9.284, 12.668], [1.295, 3.662, 9.051], [3.587, 8.009, 13.454], [2.012, 0.276, 8.585], [4.918, 3.121, 5.352], [3.48, 5.351, 10.855], [10.025, 1.533, 5.508], [0.591, 10.343, 12.173], [10.259, 9.498, 11.095], [5.206, 4.534, 9.036], [3.613, 2.255, 5.863], [4.71, 7.038, 9.161], [9.871, 10.466, 9.834], [2.107, 9.778, 22.061], [9.113, 8.107, 23.192], [0.374, 5.67, 21.583], [0.094, 5.51, 16.522], [9.06, 2.783, 20.995], [9.582, 9.47, 16.188], [9.123, 4.681, 22.089], [5.289, 9.16, 16.186], [5.635, 7.954, 19.382], [7.364, 6.862, 23.319], [5.043, 4.654, 17.173], [3.767, 9.166, 19.635], [5.611, 1.715, 22.766], [0.445, 9.171, 19.481], [7.392, 9.22, 19.926], [3.94, 6.5, 19.605], [6.324, 2.706, 15.192], [3.366, 2.427, 16.132], [3.854, 0.379, 22.598], [7.355, 0.379, 22.61], [5.611, 8.115, 23.185], [3.111, 5.531, 15.831], [3.867, 3.75, 20.548], [7.357, 1.29, 20.853], [0.796, 10.43, 16.943], [3.866, 9.301, 23.902], [7.348, 6.689, 19.619], [9.114, 1.711, 22.782], [0.189, 0.79, 18.762], [1.635, 1.661, 15.942], [4.001, 0.497, 18.791], [3.874, 5.674, 21.582], [0.674, 8.15, 15.487], [2.113, 1.715, 22.764], [8.781, 0.846, 15.62], [2.102, 7.208, 21.385], [4.624, 3.781, 15.428], [3.89, 1.262, 20.821], [8.932, 7.687, 17.376], [3.555, 10.175, 16.978], [2.194, 2.678, 20.94], [5.624, 4.688, 22.079], [0.502, 2.563, 17.418], [0.353, 0.377, 22.609], [5.604, 7.207, 21.379], [3.863, 6.86, 23.322], [6.216, 0.048, 15.114], [0.359, 9.297, 23.91], [5.167, 7.431, 17.494], [7.354, 0.555, 18.964], [7.353, 9.3, 23.91], [8.799, 9.047, 14.452], [2.123, 4.685, 22.08], [0.364, 6.856, 23.328], [7.35, 3.784, 20.567], [7.379, 5.671, 21.581], [0.397, 3.753, 20.324], [7.923, 1.945, 12.706], [2.191, 1.426, 19.033], [5.612, 9.78, 22.05], [1.43, 6.236, 15.081], [8.995, 1.887, 19.1], [0.484, 4.428, 18.282], [9.0, 8.075, 19.439], [5.606, 2.784, 20.974], [2.11, 8.11, 23.19], [5.637, 1.755, 19.026], [0.387, 6.404, 19.592], [0.336, 1.278, 20.804], [9.116, 7.204, 21.384], [9.107, 9.774, 22.064], [2.044, 7.912, 19.437], [2.351, 7.604, 17.508], [3.415, 1.368, 12.232], [6.438, 7.927, 14.991], [7.735, 8.737, 13.113], [2.495, 6.776, 13.38], [2.203, 9.068, 16.185], [3.226, 3.981, 13.541], [7.664, 5.474, 15.559], [2.05, 10.478, 14.82], [6.525, 9.872, 12.356], [8.806, 5.861, 16.918], [7.356, 1.387, 14.561], [8.92, 4.777, 18.267], [7.75, 6.806, 12.942], [0.751, 4.774, 13.927], [3.942, 5.52, 12.614], [3.787, 5.854, 17.614], [2.119, 0.309, 13.013], [8.141, 4.454, 12.165], [8.979, 10.06, 18.115], [6.6, 6.285, 14.354], [3.701, 8.384, 15.062], [2.388, 4.816, 18.296]]}, "structure_after_r2SCAN": {"cell_angstrom": [10.5, 10.5, 29.0], "elements": "Si O Si O O O O Si Si Si O Si Si O O O O O Si O O O Si Si O O Si O O Si Si O Si O O O O O Si O O Si O O O O O Si Si O O O O Si Si O O O O O O Si Si O O O O Si O Si O O O Hf Hf O Hf Hf O Hf Hf O O O O O O O O O Hf Hf Hf O O O O O O O Hf Hf Hf Hf O O O O Hf O O O Hf O O Hf O O O O O Hf O O O O O Hf O O O O Hf O Hf Hf Hf Hf O O O O O Hf O O O Ti O Ga O O O O Ti Ti O O O Ga Ti Ti O O Ti O O", "tags": "11111001000011011001110101010110000100111000010100101100000111001011101122211121121121111122211112121112121211111212221211212212111211111211122111111111111111111111111", "positions_angstrom": [[6.304, 7.005, 9.55], [8.927, 8.999, 11.747], [1.855, 3.812, 13.188], [2.211, 0.87, 10.088], [7.269, 0.434, 9.883], [4.228, 0.771, 6.037], [3.615, 0.023, 8.391], [10.442, 6.743, 10.154], [8.544, 1.323, 6.153], [1.654, 8.799, 6.657], [7.317, 7.693, 6.134], [6.32, 3.353, 6.189], [7.89, 6.005, 11.67], [7.058, 3.06, 10.305], [10.498, 6.438, 8.578], [6.468, 6.099, 10.919], [8.898, 6.636, 10.614], [3.289, 8.769, 6.488], [4.272, 9.977, 7.006], [6.684, 8.496, 9.97], [1.759, 2.435, 14.054], [5.525, 5.63, 13.823], [1.027, 1.058, 5.868], [5.827, 3.088, 9.228], [3.034, 5.487, 8.054], [4.582, 2.242, 9.796], [7.544, 6.204, 6.776], [0.538, 8.18, 10.626], [8.376, 9.32, 8.017], [3.807, 1.094, 10.608], [8.212, 3.068, 11.479], [3.107, 3.1, 7.163], [0.102, 6.146, 6.998], [7.594, 2.522, 5.604], [7.888, 10.376, 5.737], [4.682, 7.634, 12.318], [9.104, 5.886, 6.469], [1.35, 9.315, 8.199], [0.599, 3.863, 10.5], [9.641, 3.128, 10.642], [0.6, 5.451, 10.856], [2.081, 4.222, 7.698], [1.308, 1.248, 7.474], [0.946, 4.78, 6.691], [2.177, 1.953, 5.09], [1.485, 3.268, 11.721], [8.712, 1.345, 7.797], [6.285, 9.886, 10.669], [7.343, 9.203, 6.737], [6.665, 4.953, 6.196], [6.093, 10.358, 17.558], [1.139, 9.95, 5.61], [4.75, 10.286, 10.556], [4.047, 5.604, 9.307], [8.544, 0.18, 8.921], [5.803, 9.532, 7.129], [6.145, 2.661, 7.667], [0.892, 7.412, 6.348], [7.179, 6.339, 8.355], [2.779, 9.539, 12.353], [1.306, 3.674, 9.051], [3.456, 8.309, 13.086], [2.012, 0.276, 8.585], [4.918, 3.121, 5.352], [3.457, 5.379, 10.773], [10.025, 1.533, 5.508], [0.427, 10.596, 12.139], [10.276, 9.571, 11.086], [5.264, 4.575, 9.057], [3.613, 2.255, 5.863], [4.745, 7.057, 9.142], [9.89, 10.487, 9.788], [2.488, 10.198, 21.665], [9.494, 8.527, 22.796], [0.755, 6.09, 21.187], [0.09, 5.933, 16.493], [9.419, 3.221, 20.567], [9.689, 9.769, 16.076], [9.504, 5.101, 21.693], [5.321, 9.528, 15.792], [5.867, 8.428, 18.977], [7.745, 7.282, 22.923], [5.304, 5.258, 16.664], [4.147, 9.603, 19.235], [5.993, 2.135, 22.37], [0.83, 9.6, 19.265], [7.531, 9.664, 19.46], [4.285, 6.92, 19.242], [6.39, 3.134, 14.842], [3.909, 2.681, 16.198], [4.236, 0.799, 22.202], [7.737, 0.799, 22.214], [5.992, 8.535, 22.789], [3.045, 5.705, 15.636], [4.26, 4.159, 20.203], [7.728, 1.645, 20.391], [0.949, 10.703, 16.675], [4.247, 9.721, 23.506], [7.788, 7.04, 19.106], [9.495, 2.131, 22.386], [0.519, 1.195, 18.464], [2.242, 1.74, 15.896], [4.371, 0.978, 18.374], [4.255, 6.094, 21.186], [0.669, 8.416, 15.249], [2.494, 2.135, 22.368], [8.224, 1.143, 16.271], [2.484, 7.628, 20.989], [4.687, 4.154, 15.136], [4.258, 1.66, 20.404], [9.174, 8.141, 17.194], [3.592, 10.552, 16.637], [2.591, 3.148, 20.579], [6.005, 5.107, 21.682], [0.898, 2.878, 17.004], [0.734, 0.797, 22.213], [5.986, 7.627, 20.983], [4.245, 7.28, 22.926], [5.999, 0.462, 14.667], [0.74, 9.717, 23.514], [5.377, 7.858, 17.135], [7.694, 1.071, 18.334], [7.734, 9.72, 23.514], [8.792, 9.903, 14.296], [2.504, 5.105, 21.684], [0.745, 7.276, 22.932], [7.694, 4.187, 20.23], [7.76, 6.091, 21.185], [0.821, 4.138, 20.002], [8.056, 2.036, 12.732], [2.532, 1.808, 18.605], [5.994, 10.2, 21.654], [1.376, 6.459, 14.896], [9.37, 2.347, 18.685], [0.866, 4.707, 17.93], [9.278, 8.654, 19.212], [5.994, 3.175, 20.583], [2.491, 8.53, 22.794], [5.982, 2.26, 18.6], [0.829, 6.812, 19.241], [0.703, 1.702, 20.44], [9.498, 7.624, 20.988], [9.488, 10.194, 21.668], [2.322, 8.337, 19.105], [2.604, 7.906, 17.161], [3.533, 1.526, 12.137], [6.668, 8.254, 14.787], [7.802, 8.94, 13.114], [2.426, 7.03, 13.238], [2.279, 9.269, 15.828], [3.42, 4.312, 13.341], [7.883, 5.712, 15.918], [2.112, 10.671, 14.566], [6.54, 9.88, 12.268], [8.855, 6.203, 17.35], [7.371, 1.667, 14.555], [9.382, 4.936, 18.487], [7.908, 6.918, 13.061], [0.828, 4.894, 13.815], [4.066, 5.884, 12.393], [3.942, 6.266, 17.305], [2.037, 0.653, 12.805], [8.147, 4.533, 12.218], [9.405, 10.398, 18.089], [6.884, 6.48, 14.619], [3.798, 8.668, 14.692], [2.784, 5.086, 18.154]]}, "run_times": ["melt and quench of 2 cells with the learned potential PET-MAD, 64 runs (167 atoms): 2,525 to 5,817 s each on 4 vCPUs (AMD EPYC, Intel Xeon).", "r²SCAN relaxation, 128 runs (167 atoms): 104 to 1,191 s each on 16 vCPUs (AMD EPYC, Intel Xeon).", "HSE06 single point, 4 runs (167 atoms): 773 to 1,158 s each on 16 vCPUs (Intel Xeon)."]}